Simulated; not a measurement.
{"formula": "TaRuRhCu", "space_group": "F-43m", "property": "Bader charges", "method": {"name": "r²SCAN, with Bader's analysis of the density", "program": "our DFT code", "known_error": "In our tests on over 100 crystals, our DFT code's and VASP's mean charges of an element differed by 0.01 e in the median, and by about 0.3 e at most, in perchlorates, where our DFT code's match a calculation with all the electrons."}, "notes": ["A Bader charge is not an oxidation state: in a salt it's usually smaller, and in an alloy it also counts how the atoms share the space.", "Our own script averages the atoms' charges, and gives any maximum of the density on a bond between two like atoms of a non-metal or metalloid to those atoms.", "Electrons between the atoms, as in an electride, count as an atom's unless the density has a maximum there.", "The values leave out spin–orbit coupling."], "structure": {"cell": {"a": 6.1}, "sites": [["Ta", "4a", 0, 0, 0], ["Ru", "4c", 0.25, 0.25, 0.25], ["Rh", "4d", 0.75, 0.75, 0.75], ["Cu", "4b", 0.5, 0.5, 0.5]], "relaxed_in": "r²SCAN", "starting_structure": "a calculated one from the Alexandria database"}, "values": {"mean_charges_e": {"Ta": 1.45, "Ru": -0.68, "Rh": -0.81, "Cu": 0.04}, "mean_basin_volumes_Å3": {"Ta": 12.6, "Ru": 16.6, "Rh": 16.5, "Cu": 11.1}}, "ground_state": {"method": "r²SCAN", "program": "our DFT code", "energy_above_hull_meV_per_atom": 78, "magnetic_order": "none"}, "run_times": {"this_property": ["Our DFT code, r²SCAN single point with Bader charges (4 atoms, 16×16×16 k-mesh): 34 s on 4 vCPUs (Intel Xeon)."]}}